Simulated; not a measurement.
{"formula": "CuGaTe2", "space_group": "I-42d", "property": "an insulator's quasiparticle gap, with spin–orbit coupling", "method": {"name": "G₀W₀ with spin–orbit coupling, starting from the crystal as relaxed in r²SCAN+rVV10", "program": "dft", "run_in": "G₀W₀ with spin–orbit coupling", "as_run": ["G₀W₀ from r²SCAN, by the DFT code, on the structure that r²SCAN+rVV10 relaxed in the DFT code, with the screening's full dependence on frequency and without phonons. Each band edge is then moved as spin–orbit coupling moves it in r²SCAN."], "by_quantity": ["band gap, least direct gap: G₀W₀ from r²SCAN, plus r²SCAN's shift by spin–orbit coupling"], "in_general": "One step of many-body perturbation theory corrects the band edges, usually r²SCAN's. With elements beyond Ni, each then moves as spin–orbit coupling moves it in r²SCAN. Excitons and phonons are left out. On 23 heavy-atom crystals it missed measured gaps by 0.2 eV on average and 0.9 at worst, mostly too wide. Beyond those, CsF's was 0.8 too narrow. Those tests extrapolated the basis, where this calculation takes the DFT code's correction for it, and their errors needn't hold where compact d or f levels form a band edge. The DFT code calculates the quasiparticle levels, and r²SCAN's with and without the coupling. Our own scripts extrapolate the first in k-points, apply the DFT code's correction for the incomplete basis, interpolate them onto the crystal's denser bands, and add the coupling's effect.", "caveats": ["No parameter was fitted to measurement, but r²SCAN is G₀W₀'s usual start here because it came nearest to measured gaps in tests, which may have included this crystal."]}, "notes": ["G₀W₀ from r²SCAN, by the DFT code, on the structure that r²SCAN+rVV10 relaxed in the DFT code, with the screening's full dependence on frequency and without phonons. Each band edge is then moved as spin–orbit coupling moves it in r²SCAN."], "caution": "Some of these results are doubtful; see the notes after them.", "structure": {"cell": {"a": 6.002, "c": 11.954}, "sites": [["Cu", "4a", 0, 0, 0], ["Ga", "4b", 0, 0, 0.5], ["Te", "8d", 0.2382, 0.25, 0.125]], "relaxed_in": "r²SCAN+rVV10", "starting_structure": "a calculated one from the Materials Project"}, "values": {"band_gap_by_G₀W₀_plus_r²SCAN's_shift_by_spin–orbit_coupling_in_eV": 1.23, "least_direct_gap_by_G₀W₀_plus_r²SCAN's_shift_by_spin–orbit_coupling_in_eV": 1.23, "excess_of_the_least_direct_gap_over_the_band_gap_by_G₀W₀_plus_r²SCAN's_shift_by_spin–orbit_coupling_in_eV": 0}, "notes_on_the_results": {"notes": ["Band gap in G₀W₀, with spin–orbit coupling: 1.23 eV, direct, at Γ. Without the coupling the band gap is 1.41 eV. The steps and the error that follow are of that gap.", "In r²SCAN without rVV10, G₀W₀'s two edge states lie 0.79 eV apart. With bare exact exchange in place of r²SCAN's exchange and correlation they would lie 7.8 eV apart, so screening takes back 6.4 eV. The quasiparticles' weights Z are 0.73 at the top and 0.77 at the bottom.", "Convergence: 75 k-points, with the screening and the empty bands cut off at 100 eV, give an unconverged 1.17 eV between the final edge states. Extrapolating the mesh, from 32 and 75 points, changes that by +0.04 eV. The DFT code's own correction for the incomplete basis, taken from two further runs on that finer mesh, one without it and one with it and with the program's own choice of bands and screening cutoff, changes those states' separation by +0.21 eV. The numerical error is about ±0.25 eV, mostly from the basis. That error's share from the basis isn't measured for this crystal, but is taken as 40% of the correction, and at least 0.25 eV.", "The compact d levels of Cu converge very slowly with the basis in GW, so where they form a band edge, the gap rests on the DFT code's correction for that basis, and may be off by a few tenths of an eV."], "on_the_method": {"caveats": ["The compact d levels of Cu converge very slowly with the basis in GW, so where they form a band edge, the gap rests on the DFT code's correction for that basis, and may be off by a few tenths of an eV.", "The numerical error is about ±0.25 eV, mostly from the basis. That error's share from the basis isn't measured for this crystal, but is taken as 40% of the correction, and at least 0.25 eV."], "uncertainty_of_the_calculation": {"band gap": "0.25 eV"}}}, "run_times": {"this_calculation": ["G₀W₀@r²SCAN quasiparticle energies with their ground state (8 atoms, 32 k-points, 553 bands, 100 eV screening cutoff): 5.2 min on 4 vCPUs (AMD EPYC).", "G₀W₀@r²SCAN quasiparticle energies with their ground state (8 atoms, 75 k-points, 553 bands, 100 eV screening cutoff): 14 min on 16 vCPUs (Intel Xeon).", "G₀W₀@r²SCAN quasiparticle energies without the basis correction, with their ground state (8 atoms, 75 k-points, 553 bands, 100 eV screening cutoff): 1.9 min on 16 vCPUs (Intel Xeon).", "G₀W₀@r²SCAN quasiparticle energies with the basis correction, with their ground state (8 atoms, 75 k-points, 354 bands, 100 eV screening cutoff): 3.4 min on 16 vCPUs (Intel Xeon).", "r²SCAN+rVV10 single point with band energies, 2 runs (8 atoms, 5×5×5 k-mesh): 17 s (bands at 1 k-point) and 20 s (bands at 11 k-points) on 4 vCPUs (AMD EPYC).", "r²SCAN single point, 2 runs (8 atoms): 11 s (75 k-points) and 11 s (200 k-points) on 4 vCPUs (AMD EPYC).", "r²SCAN single point with band energies, 3 runs (8 atoms, 5×5×5 k-mesh): from 9 s (bands at 1 k-point) to 25 s (bands at 70 k-points) on 4 vCPUs (AMD EPYC), summing to 44 s.", "r²SCAN+SOC single point with band energies (8 atoms, 75 k-points, with a search for the band edges over many further k-points): 48 s on 16 vCPUs (AMD EPYC).", "Together these used 5.8 vCPU-hours."]}}